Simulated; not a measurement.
{"formula": "CaRh3GaSn", "space_group": "P-6m2", "property": "orbital make-up of the electronic states", "method": {"name": "r²SCAN, with Löwdin's projections of the states", "program": "our DFT code", "known_error": "In our tests on 61 crystals, our DFT code and VASP agreed within 0.05 eV on a centre and 1 point on a share nine times in ten, but another choice of orbitals often changes a share by 10 to 60% of itself, and typically moves a centre by 0.1 eV, or by 0.3 for an early metal's d and 0.7 for a metal's p."}, "notes": ["Our DFT code projects the states on free atoms' orbitals, made orthogonal by Löwdin's method, and our own script averages over energy, so counts and shares are approximate.", "A shell's centre is the mean energy of the middle 80% of its filled states, over all its element's atoms, and its marks are the means around their 10% and 90% points. Its count includes its share of the bonds, so a formally empty shell has one too.", "Energies are from the Fermi level, and states are counted down to −12 eV, or −17 for Ga 4s, Ga 4p, Sn 5s and Sn 5p. A shell may have gaps between its marks, so its centre is a mean and needn't be a level. Weight in a distant band can pull a mark far out, and the centre too.", "Densities of states are of both spins, and are converged to about 5%, except beside narrow peaks and in dips. Those at the Fermi level are averaged over about 0.1 eV, so beside a steep edge they take in its tail.", "The rest of the states lies in shells that aren't named, such as most elements' outer s, or in no orbital, as between the atoms. Most metals' empty p shells aren't projected on, so their neighbours' counts and shares take in part of that weight.", "The empty d shell of Ca is projected on for the shares, and not for the counts.", "The d shell of Ca is wide enough to take in part of the neighbours' states, so its weight at the Fermi level can be too high.", "These states are calculated without spin–orbit coupling, which would split Sn 5p."], "structure": {"cell": {"a": 5.741, "c": 3.889}, "sites": [["Ca", "1a", 0, 0, 0], ["Rh", "3k", 0.4932, 0.5068, 0.5], ["Ga", "1c", "1/3", "2/3", 0], ["Sn", "1e", "2/3", "1/3", 0]], "relaxed_in": "r²SCAN", "starting_structure": "a calculated one from the Open Quantum Materials Database"}, "values": {"filled_shells": {"Rh 4d": {"electrons_per_atom": 8.5, "centre_eV": -2.12, "lower_mark_eV": -4.2, "upper_mark_eV": -0.7}, "Ga 4s": {"electrons_per_atom": 1.2, "centre_eV": -6.81, "lower_mark_eV": -8.4, "upper_mark_eV": -2.6}, "Ga 4p": {"electrons_per_atom": 2.2, "centre_eV": -3.15, "lower_mark_eV": -5.9, "upper_mark_eV": -0.7}, "Sn 5s": {"electrons_per_atom": 1.3, "centre_eV": -8.07, "lower_mark_eV": -9.4, "upper_mark_eV": -3.4}, "Sn 5p": {"electrons_per_atom": 2.7, "centre_eV": -3.46, "lower_mark_eV": -5.7, "upper_mark_eV": -0.9}}, "states_at_the_fermi_level_per_eV_per_atom": 0.53, "mean_states_per_eV_per_atom_in_ranges_from_the_fermi_level": {"−1.5 to 0 eV": 1.18, "−0.3 to 0 eV": 0.58, "0 to 0.3 eV": 0.44, "0 to 1.5 eV": 0.35}, "shares_at_the_fermi_level_percent": {"Rh 4d": 57, "Sn 5p": 13, "Ga 4p": 12, "Ca 3d": 6, "Sn 5s": 2, "Ga 4s": 1, "the rest": 9}, "states_at_the_fermi_level_per_eV_per_atom_of_its_element": {"Ca 3d": 0.18, "Rh 4d": 0.61, "Ga 4s": 0.036, "Ga 4p": 0.38, "Sn 5s": 0.054, "Sn 5p": 0.41}}, "ground_state": {"method": "r²SCAN", "program": "our DFT code", "energy_above_hull_meV_per_atom": 31, "magnetic_order": "none"}, "notes_on_the_results": {"notes": ["Within 1.5 eV of the Fermi level the density of states, per eV and atom and averaged over about 0.1 eV, is highest (1.98) at −1.10 eV. Within 1.5 eV of the Fermi level it is lowest (0.17) at +0.90 eV."]}, "run_times": {"this_property": ["Our DFT code, r²SCAN single point with density of states, 2 runs (6 atoms, 441 k-points, 2,873-point k-mesh for the density of states): 37 to 40 s each on 4 vCPUs (AMD EPYC).", "Of these, the runs added for the analysis of the shells (methods run: r²SCAN) used 2.5 vCPU-minutes.", "Of these, the runs added for the analysis of the Fermi level (methods run: r²SCAN) used 2.7 vCPU-minutes.", "A calculation may also rest on runs that weren't added for it."]}}